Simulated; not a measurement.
{"formula": "K3Sr2PdO6", "space_group": "C2/m", "property": "magnetic ground state among collinear orders", "method": {"name": "r²SCAN", "program": "dft", "known_error": "On oxides and halides that come out as metals without a U in our tests, it told rightly whether a magnet has a net moment or is an antiferromagnet in 25 of 44, and gave moments to 32 of 38 that have no magnetic order. Its competing phases and elements may have used any of our builds. Put on one zero, their energies agreed within 0.13 meV per atom in nine of ten, but about one magnetic run in fifty ended in another state."}, "notes": ["The moments are spins alone, and a site's is that within a sphere whose radius is about 0.4 of its atom's shortest bond.", "A label such as O1 counts that element's sites, in the structure's order.", "Without a U, r²SCAN can turn an insulating oxide or halide with moments into a metal.", "r²SCAN can give a metal moments that are too large, or that the real one lacks, and can choose the wrong order."], "caution": "Some of these results are doubtful; see the notes after them.", "values": {"magnetic_order": "ferromagnetic", "kind_of_order_is_decided_in_this_method": true, "net_moment_μB_per_formula_unit": 1.0, "magnetisation_T": 0.06, "site_moments_μB": {"Pd": 0.31, "O1": 0.09, "O2": 0.11}, "spin_polarisation_at_fermi_level_percent": -100, "whole_band_gap_of_the_insulating_spin_eV": 2.24, "list_of_orders": [{"order": "parallel spins", "energy_meV_per_magnetic_atom": 0}, {"order": "spins opposed in none of the Pd–Pd pairs at 6.05 Å, half at 6.42 Å and half at 7.30 Å", "energy_meV_per_magnetic_atom": 9.2}, {"order": "spins opposed in 2/3 of the Pd–Pd pairs at 6.05 Å, all at 6.42 Å and none at 7.30 Å", "energy_meV_per_magnetic_atom": 20}, {"order": "spins opposed in none of the Pd–Pd pairs at 6.05 Å, all at 6.42 Å and all at 7.30 Å", "energy_meV_per_magnetic_atom": 21}]}, "structure": {"cell": {"a": 6.053, "b": 10.478, "c": 6.422, "beta": 108.47}, "sites": [["K", "2a", 0, 0, 0], ["K", "4g", 0, 0.3376, 0], ["Sr", "4h", 0, 0.1669, 0.5], ["Pd", "2d", 0, 0.5, 0.5], ["O", "4i", 0.2838, 0, 0.6901], ["O", "8j", 0.2035, 0.3607, 0.6922]], "relaxed_in": "r²SCAN", "starting_structure": "a calculated one from the Alexandria database"}, "ground_state": {"method": "r²SCAN", "program": "dft", "energy_above_hull_meV_per_atom": 66}, "notes_on_the_results": {"notes": ["By their coarse meshes of k-points, the list's energies can be several meV off.", "The polarisation is averaged over about 0.1 eV, and is negative since it favours the minority spin.", "This is the lowest state found from eight collinear starts. The list's distances and energies, per Pd, are from rougher runs with fewer k-points, on the structure relaxed from parallel spins. With the two compared states relaxed and with the full k-points, the best other state of short period (spins opposed in 2/3 of the pairs at 6.05 Å, all at 6.42 Å and none at 7.30 Å) lies 14.6 meV per Pd higher. An order that turns over less often, as with two layers up and two down, or unevenly, as with one spin in four, lies closer to parallel spins, at +8.7 meV per Pd with the full k-points, but isn't counted as the best other state. The list leaves out further states, from +24 up.", "The ground state's Fermi level lies about 0.2 eV below a gap of about 1.9 eV, with 1 hole between them for every 12 atoms. It is a half-metal, with its gap in the majority spin."]}}